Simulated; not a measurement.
{"material": "amorphous Sn₀.₉Al₀.₁O₁.₉₅ on GaN", "family": "amorphous insulators on GaN and silicon carbide", "design": {"channel": "GaN", "host": "Sn", "guest": "Al", "share": 0.1, "nitrogen": 0}, "what": "one periodic stack of amorphous Sn₀.₉Al₀.₁O₁.₉₅ and GaN(0001), with two interfaces", "formula": "Al4Ga120Sn36H18N120O87", "method": "Quenched from the melt with the learned potential PET-MAD, and partly relaxed in r²SCAN with the channel's inner planes held. The barriers use this stack's line-up, HSE06 edges for the channel, and dielectric-dependent PBE0 edges for the vibrating glass. The channel is two mirrored halves, whose backs are capped with hydrogen and face each other across a gap.", "check_against_measurements": {"summary": "Barriers for holes were compared with 18 photoemission values from three groups, mostly of simple oxides on GaN. A change of insulator within one group's values was 0.63 eV off, against 1.03 eV for predicting no change, but among the metal oxides alone it was hardly better than predicting no change. Barriers for electrons failed the same check (1.6 eV off, no better than no change), and oxynitrides, the interface's own dipole and the other properties are unchecked.", "properties": {"barrier for holes": {"bar": "missed, with an error in a change of 0.63 eV, where 0.5 was allowed and predicting no change gives 1.03", "least_change_taken_as_resolved": "0.65 eV"}}, "failed": {"barrier for electrons": "an error in a change of 1.63 eV, against a bar of 0.50 and 1.60 for predicting no change"}}, "known_limit": "Against 12 measured cases on GaN and SiC, ten of this method's conduction edges were within about 0.8 eV, as often high as low. MgO's was about 3 eV too low, and that of an oxide of Al and Ti 1.5 eV too high. So a change in the barrier for electrons between insulators was no better than predicting none.", "caveats": ["By our own rule, a cell is partly crystallised if its cations' strongest Bragg peak is over half a perfect crystal's. Glassy ones have 0.15 to 0.4 of it, and some lie between.", "The hybrid's gaps of these glasses can miss those of real films by about 2 eV either way. Silica's is 9.9 eV against a measured 8.9 (Afanas'ev and Stesmans, 2000), and MgO's barriers on GaN are 2.3 eV for holes and 0.1 for electrons, against a measured 1.2 and 2.8 (Supardan and colleagues, 2019)."], "quench_ps": 14.1, "partly_crystallised": false, "strongest_bragg_peak_of_the_cations": 0.322, "barriers_ev": {"electrons": -0.585, "holes": 0.682}, "r2scan_gap_at_one_k_point_ev": 1.779, "largest_force_left_ev_angstrom": 0.335, "structure_from_learned_potential": {"lattice_angstrom": [[9.567, 5.524, 0.0], [-9.567, 5.524, 0.0], [0.0, 0.0, 48.413]], "sites_fractional": [["Ga", 0.9994, 0.501, 0.5788], ["Ga", 0.1655, 0.8342, 0.5804], ["Ga", 0.0008, 0.001, 0.5792], ["Ga", 0.1666, 0.3336, 0.5786], ["Ga", 0.3339, 0.6693, 0.5796], ["Ga", 0.3346, 0.1681, 0.5784], ["Ga", 0.5001, 0.5023, 0.5794], ["Ga", 0.6656, 0.8354, 0.5785], ["Ga", 0.5003, 0.9998, 0.5795], ["Ga", 0.6669, 0.3355, 0.579], ["Ga", 0.8336, 0.6686, 0.5794], ["Ga", 0.834, 0.1681, 0.5796], ["N", 0.1669, 0.6672, 0.5665], ["N", 0.3326, 0.0004, 0.5665], ["N", 0.167, 0.1674, 0.5659], ["N", 0.3333, 0.5012, 0.5664], ["N", 0.4994, 0.8332, 0.5655], ["N", 0.5005, 0.3362, 0.566], ["N", 0.6658, 0.6681, 0.5663], ["N", 0.8334, 0.0011, 0.5662], ["N", 0.668, 0.1692, 0.5665], ["N", 0.8335, 0.5021, 0.5659], ["N", 0.9986, 0.8346, 0.566], ["N", 0.0007, 0.3342, 0.5659], ["Ga", 0.1668, 0.6669, 0.5262], ["Ga", 0.333, 0.9996, 0.5262], ["Ga", 0.1665, 0.1666, 0.5258], ["Ga", 0.3335, 0.5004, 0.526], ["Ga", 0.4998, 0.8332, 0.5257], ["Ga", 0.5002, 0.334, 0.5258], ["Ga", 0.6666, 0.6668, 0.526], ["Ga", 0.8335, 0.0002, 0.526], ["Ga", 0.667, 0.1669, 0.5262], ["Ga", 0.8334, 0.5004, 0.5259], ["Ga", 0.9999, 0.8334, 0.526], ["Ga", 0.9999, 0.3334, 0.5258], ["N", 0.0, 0.5, 0.5127], ["N", 0.1667, 0.8333, 0.5127], ["N", 0.0, 0.0, 0.5127], ["N", 0.1667, 0.3333, 0.5127], ["N", 0.3333, 0.6667, 0.5127], ["N", 0.3333, 0.1667, 0.5127], ["N", 0.5, 0.5, 0.5127], ["N", 0.6667, 0.8333, 0.5127], ["N", 0.5, 0.0, 0.5127], ["N", 0.6667, 0.3333, 0.5127], ["N", 0.8333, 0.6667, 0.5127], ["N", 0.8333, 0.1667, 0.5127], ["Ga", 0.0, 0.5, 0.4723], ["Ga", 0.1667, 0.8333, 0.4723], ["Ga", 0.0, 0.0, 0.4723], ["Ga", 0.1667, 0.3333, 0.4723], ["Ga", 0.3333, 0.6667, 0.4723], ["Ga", 0.3333, 0.1667, 0.4723], ["Ga", 0.5, 0.5, 0.4723], ["Ga", 0.6667, 0.8333, 0.4723], ["Ga", 0.5, 0.0, 0.4723], ["Ga", 0.6667, 0.3333, 0.4723], ["Ga", 0.8333, 0.6667, 0.4723], ["Ga", 0.8333, 0.1667, 0.4723], ["N", 0.1667, 0.6667, 0.459], ["N", 0.3333, 1.0, 0.459], ["N", 0.1667, 0.1667, 0.459], ["N", 0.3333, 0.5, 0.459], ["N", 0.5, 0.8333, 0.459], ["N", 0.5, 0.3333, 0.459], ["N", 0.6667, 0.6667, 0.459], ["N", 0.8333, 1.0, 0.459], ["N", 0.6667, 0.1667, 0.459], ["N", 0.8333, 0.5, 0.459], ["N", 0.0, 0.8333, 0.459], ["N", 1.0, 0.3333, 0.459], ["Ga", 0.1667, 0.6667, 0.4186], ["Ga", 0.3333, 1.0, 0.4186], ["Ga", 0.1667, 0.1667, 0.4186], ["Ga", 0.3333, 0.5, 0.4186], ["Ga", 0.5, 0.8333, 0.4186], ["Ga", 0.5, 0.3333, 0.4186], ["Ga", 0.6667, 0.6667, 0.4186], ["Ga", 0.8333, 1.0, 0.4186], ["Ga", 0.6667, 0.1667, 0.4186], ["Ga", 0.8333, 0.5, 0.4186], ["Ga", 0.0, 0.8333, 0.4186], ["Ga", 1.0, 0.3333, 0.4186], ["N", 0.0, 0.5, 0.4054], ["N", 0.1667, 0.8333, 0.4054], ["N", 0.0, 0.0, 0.4054], ["N", 0.1667, 0.3333, 0.4054], ["N", 0.3333, 0.6667, 0.4054], ["N", 0.3333, 0.1667, 0.4054], ["N", 0.5, 0.5, 0.4054], ["N", 0.6667, 0.8333, 0.4054], ["N", 0.5, 0.0, 0.4054], ["N", 0.6667, 0.3333, 0.4054], ["N", 0.8333, 0.6667, 0.4054], ["N", 0.8333, 0.1667, 0.4054], ["Ga", 0.0, 0.5, 0.365], ["Ga", 0.1667, 0.8333, 0.365], ["Ga", 0.0, 0.0, 0.365], ["Ga", 0.1667, 0.3333, 0.365], ["Ga", 0.3333, 0.6667, 0.365], ["Ga", 0.3333, 0.1667, 0.365], ["Ga", 0.5, 0.5, 0.365], ["Ga", 0.6667, 0.8333, 0.365], ["Ga", 0.5, 0.0, 0.365], ["Ga", 0.6667, 0.3333, 0.365], ["Ga", 0.8333, 0.6667, 0.365], ["Ga", 0.8333, 0.1667, 0.365], ["N", 0.1667, 0.6667, 0.3517], ["N", 0.3333, 1.0, 0.3517], ["N", 0.1667, 0.1667, 0.3517], ["N", 0.3333, 0.5, 0.3517], ["N", 0.5, 0.8333, 0.3517], ["N", 0.5, 0.3333, 0.3517], ["N", 0.6667, 0.6667, 0.3517], ["N", 0.8333, 1.0, 0.3517], ["N", 0.6667, 0.1667, 0.3517], ["N", 0.8333, 0.5, 0.3517], ["N", 0.0, 0.8333, 0.3517], ["N", 1.0, 0.3333, 0.3517], ["H", 0.3333, 1.0, 0.3307], ["H", 0.1667, 0.1667, 0.3307], ["H", 0.3333, 0.5, 0.3307], ["H", 0.5, 0.8333, 0.3307], ["H", 0.6667, 0.6667, 0.3307], ["H", 0.6667, 0.1667, 0.3307], ["H", 0.8333, 0.5, 0.3307], ["H", 0.0, 0.8333, 0.3307], ["H", 1.0, 0.3333, 0.3307], ["Ga", 0.9974, 0.4976, 0.0014], ["Ga", 0.1646, 0.8319, 0.0016], ["Ga", 0.9959, 0.9986, 0.0013], ["Ga", 0.1629, 0.3306, 0.9998], ["Ga", 0.3316, 0.6647, 0.9995], ["Ga", 0.33, 0.1665, 0.0003], ["Ga", 0.4953, 0.4947, 0.9985], ["Ga", 0.6646, 0.8322, 0.999], ["Ga", 0.4967, 0.9953, 0.9983], ["Ga", 0.6651, 0.3305, 0.9982], ["Ga", 0.8283, 0.663, 0.0013], ["Ga", 0.8287, 0.1639, 0.0011], ["N", 0.166, 0.6662, 0.0138], ["N", 0.3315, 0.9996, 0.0128], ["N", 0.1624, 0.1654, 0.0139], ["N", 0.3315, 0.4982, 0.0128], ["N", 0.4976, 0.8301, 0.0129], ["N", 0.4987, 0.3307, 0.013], ["N", 0.6611, 0.6625, 0.0127], ["N", 0.8296, 0.9975, 0.0139], ["N", 0.6607, 0.1631, 0.0128], ["N", 0.8306, 0.4976, 0.0136], ["N", 0.9964, 0.8298, 0.0138], ["N", 0.9985, 0.3321, 0.0138], ["Ga", 0.1671, 0.6666, 0.0538], ["Ga", 0.334, 0.0005, 0.0532], ["Ga", 0.1663, 0.1668, 0.0537], ["Ga", 0.3336, 0.5001, 0.053], ["Ga", 0.4999, 0.8331, 0.053], ["Ga", 0.5003, 0.3333, 0.053], ["Ga", 0.6653, 0.666, 0.0531], ["Ga", 0.8326, 0.9994, 0.0537], ["Ga", 0.6653, 0.1663, 0.053], ["Ga", 0.8326, 0.4992, 0.0536], ["Ga", 0.9996, 0.8328, 0.0539], ["Ga", 0.0003, 0.3331, 0.0537], ["N", 0.0, 0.5, 0.0669], ["N", 0.1667, 0.8333, 0.0669], ["N", 0.0, 0.0, 0.0669], ["N", 0.1667, 0.3333, 0.0669], ["N", 0.3333, 0.6667, 0.0669], ["N", 0.3333, 0.1667, 0.0669], ["N", 0.5, 0.5, 0.0669], ["N", 0.6667, 0.8333, 0.0669], ["N", 0.5, 0.0, 0.0669], ["N", 0.6667, 0.3333, 0.0669], ["N", 0.8333, 0.6667, 0.0669], ["N", 0.8333, 0.1667, 0.0669], ["Ga", 0.0, 0.5, 0.1073], ["Ga", 0.1667, 0.8333, 0.1073], ["Ga", 0.0, 0.0, 0.1073], ["Ga", 0.1667, 0.3333, 0.1073], ["Ga", 0.3333, 0.6667, 0.1073], ["Ga", 0.3333, 0.1667, 0.1073], ["Ga", 0.5, 0.5, 0.1073], ["Ga", 0.6667, 0.8333, 0.1073], ["Ga", 0.5, 0.0, 0.1073], ["Ga", 0.6667, 0.3333, 0.1073], ["Ga", 0.8333, 0.6667, 0.1073], ["Ga", 0.8333, 0.1667, 0.1073], ["N", 0.1667, 0.6667, 0.1205], ["N", 0.3333, 1.0, 0.1205], ["N", 0.1667, 0.1667, 0.1205], ["N", 0.3333, 0.5, 0.1205], ["N", 0.5, 0.8333, 0.1205], ["N", 0.5, 0.3333, 0.1205], ["N", 0.6667, 0.6667, 0.1205], ["N", 0.8333, 1.0, 0.1205], ["N", 0.6667, 0.1667, 0.1205], ["N", 0.8333, 0.5, 0.1205], ["N", 0.0, 0.8333, 0.1205], ["N", 1.0, 0.3333, 0.1205], ["Ga", 0.1667, 0.6667, 0.1609], ["Ga", 0.3333, 1.0, 0.1609], ["Ga", 0.1667, 0.1667, 0.1609], ["Ga", 0.3333, 0.5, 0.1609], ["Ga", 0.5, 0.8333, 0.1609], ["Ga", 0.5, 0.3333, 0.1609], ["Ga", 0.6667, 0.6667, 0.1609], ["Ga", 0.8333, 1.0, 0.1609], ["Ga", 0.6667, 0.1667, 0.1609], ["Ga", 0.8333, 0.5, 0.1609], ["Ga", 0.0, 0.8333, 0.1609], ["Ga", 1.0, 0.3333, 0.1609], ["N", 0.0, 0.5, 0.1742], ["N", 0.1667, 0.8333, 0.1742], ["N", 0.0, 0.0, 0.1742], ["N", 0.1667, 0.3333, 0.1742], ["N", 0.3333, 0.6667, 0.1742], ["N", 0.3333, 0.1667, 0.1742], ["N", 0.5, 0.5, 0.1742], ["N", 0.6667, 0.8333, 0.1742], ["N", 0.5, 0.0, 0.1742], ["N", 0.6667, 0.3333, 0.1742], ["N", 0.8333, 0.6667, 0.1742], ["N", 0.8333, 0.1667, 0.1742], ["Ga", 0.0, 0.5, 0.2146], ["Ga", 0.1667, 0.8333, 0.2146], ["Ga", 0.0, 0.0, 0.2146], ["Ga", 0.1667, 0.3333, 0.2146], ["Ga", 0.3333, 0.6667, 0.2146], ["Ga", 0.3333, 0.1667, 0.2146], ["Ga", 0.5, 0.5, 0.2146], ["Ga", 0.6667, 0.8333, 0.2146], ["Ga", 0.5, 0.0, 0.2146], ["Ga", 0.6667, 0.3333, 0.2146], ["Ga", 0.8333, 0.6667, 0.2146], ["Ga", 0.8333, 0.1667, 0.2146], ["N", 0.1667, 0.6667, 0.2278], ["N", 0.3333, 1.0, 0.2278], ["N", 0.1667, 0.1667, 0.2278], ["N", 0.3333, 0.5, 0.2278], ["N", 0.5, 0.8333, 0.2278], ["N", 0.5, 0.3333, 0.2278], ["N", 0.6667, 0.6667, 0.2278], ["N", 0.8333, 1.0, 0.2278], ["N", 0.6667, 0.1667, 0.2278], ["N", 0.8333, 0.5, 0.2278], ["N", 0.0, 0.8333, 0.2278], ["N", 1.0, 0.3333, 0.2278], ["H", 0.3333, 1.0, 0.2489], ["H", 0.1667, 0.1667, 0.2489], ["H", 0.3333, 0.5, 0.2489], ["H", 0.5, 0.8333, 0.2489], ["H", 0.6667, 0.6667, 0.2489], ["H", 0.6667, 0.1667, 0.2489], ["H", 0.8333, 0.5, 0.2489], ["H", 0.0, 0.8333, 0.2489], ["H", 1.0, 0.3333, 0.2489], ["O", 0.3507, 0.6725, 0.6177], ["O", 0.6118, 0.2927, 0.8285], ["O", 0.8472, 0.5351, 0.9155], ["O", 0.3196, 0.9915, 0.9201], ["O", 0.3684, 0.2885, 0.7727], ["O", 0.4447, 0.7844, 0.9056], ["Sn", 0.4748, 0.3516, 0.8409], ["Sn", 0.1587, 0.007, 0.9391], ["O", 0.334, 0.3353, 0.6595], ["O", 0.8593, 0.1656, 0.6173], ["O", 0.3126, 0.4644, 0.919], ["O", 0.8611, 0.0274, 0.917], ["Sn", 0.3494, 0.8294, 0.9368], ["Sn", 0.0204, 0.1194, 0.886], ["O", 0.0054, 0.1676, 0.6609], ["O", 0.1808, 0.3454, 0.9616], ["O", 0.8375, 0.0545, 0.8646], ["Sn", 0.4111, 0.8154, 0.8649], ["O", 0.2689, 0.4264, 0.8226], ["O", 0.9729, 0.6349, 0.666], ["O", 0.3009, 0.1301, 0.7213], ["O", 0.6713, 0.8389, 0.6174], ["O", 0.1562, 0.8279, 0.7567], ["O", 0.4898, 0.9773, 0.9608], ["O", 0.3344, 0.8628, 0.6637], ["O", 0.3072, 0.7117, 0.8293], ["O", 0.3368, 0.1913, 0.6164], ["O", 0.4839, 0.4611, 0.9607], ["O", 0.0133, 0.5171, 0.9634], ["O", 0.8221, 0.6585, 0.9619], ["Sn", 0.355, 0.0312, 0.6917], ["Sn", 0.8153, 0.4079, 0.813], ["Sn", 0.1063, 0.6828, 0.8354], ["Sn", 0.7621, 0.3912, 0.7362], ["O", 0.6334, 0.7884, 0.8209], ["Sn", 0.9944, 0.3342, 0.6425], ["O", 0.8014, 0.26, 0.716], ["O", 0.6588, 0.35, 0.617], ["Al", 0.3204, 0.3206, 0.9404], ["O", 0.3741, 0.4305, 0.724], ["O", 0.5744, 0.3362, 0.7254], ["Sn", 0.836, 0.0008, 0.6422], ["O", 0.475, 0.3043, 0.9214], ["Sn", 0.9963, 0.6677, 0.9408], ["O", 0.1755, 0.1719, 0.9179], ["O", 0.509, 0.4492, 0.8757], ["Sn", 0.1693, 0.1598, 0.6415], ["O", 0.8532, 0.1854, 0.9646], ["Sn", 0.4851, 0.8513, 0.6424], ["O", 0.4523, 0.6581, 0.8612], ["O", 0.0827, 0.9929, 0.8728], ["Sn", 0.6472, 0.1766, 0.8585], ["Sn", 0.1334, 0.9791, 0.7408], ["O", 0.9089, 0.5752, 0.7248], ["Sn", 0.6746, 0.1641, 0.6854], ["O", 0.1261, 0.8054, 0.6161], ["Sn", 0.1974, 0.2434, 0.7939], ["O", 0.9544, 0.349, 0.9154], ["O", 0.9907, 0.976, 0.9636], ["Sn", 0.3278, 0.5097, 0.6437], ["O", 0.9661, 0.4681, 0.6163], ["O", 0.0934, 0.0498, 0.776], ["O", 0.6858, 0.3451, 0.9609], ["O", 0.901, 0.8966, 0.816], ["Al", 0.9092, 0.4509, 0.8919], ["O", 0.5675, 0.9828, 0.8469], ["O", 0.0078, 0.0177, 0.6175], ["Sn", 0.1088, 0.6856, 0.7281], ["Sn", 0.2869, 0.5003, 0.7492], ["O", 0.5087, 0.9949, 0.6162], ["Sn", 0.7849, 0.159, 0.9281], ["O", 0.2419, 0.8366, 0.8686], ["O", 0.3137, 0.6593, 0.961], ["O", 0.1451, 0.8648, 0.8208], ["O", 0.295, 0.1871, 0.8286], ["O", 0.8217, 0.325, 0.6602], ["Sn", 0.235, 0.0056, 0.8507], ["O", 0.1627, 0.8501, 0.7013], ["O", 0.0282, 0.187, 0.8196], ["Sn", 0.7518, 0.6933, 0.813], ["O", 0.8637, 0.6007, 0.8269], ["Sn", 0.4302, 0.6273, 0.8155], ["O", 0.2974, 0.1689, 0.963], ["O", 0.7869, 0.0287, 0.7845], ["O", 0.4974, 0.5082, 0.6189], ["O", 0.2013, 0.0218, 0.6631], ["O", 0.1697, 0.3374, 0.6175], ["Sn", 0.8759, 0.9249, 0.7702], ["Al", 0.4664, 0.1514, 0.9079], ["Sn", 0.1326, 0.8118, 0.656], ["O", 0.659, 0.6501, 0.918], ["O", 0.1581, 0.4833, 0.6617], ["O", 0.6714, 0.0035, 0.6623], ["O", 0.1617, 0.8346, 0.962], ["Sn", 0.4995, 0.3259, 0.6421], ["O", 0.4995, 0.682, 0.66], ["Sn", 0.0676, 0.3672, 0.8381], ["O", 0.4121, 0.6424, 0.7757], ["Sn", 0.6516, 0.4726, 0.9377], ["O", 0.034, 0.4991, 0.8121], ["O", 0.6139, 0.1175, 0.9069], ["Sn", 0.4787, 0.5875, 0.8963], ["Sn", 0.672, 0.6754, 0.6432], ["O", 0.4373, 0.1422, 0.8705], ["O", 0.8074, 0.6465, 0.6171], ["O", 0.9869, 0.8334, 0.9215], ["Sn", 0.8181, 0.8423, 0.9388], ["O", 0.8236, 0.8387, 0.6616], ["O", 0.7585, 0.383, 0.7757], ["Sn", 0.1516, 0.4831, 0.9389], ["O", 0.2154, 0.5936, 0.7247], ["O", 0.0372, 0.5257, 0.865], ["Al", 0.4157, 0.3101, 0.7379], ["O", 0.6599, 0.4998, 0.6607], ["O", 0.7767, 0.7177, 0.7728], ["Sn", 0.8301, 0.4994, 0.641], ["O", 0.7466, 0.3497, 0.878], ["O", 0.9428, 0.9346, 0.7313], ["O", 0.6717, 0.8375, 0.9615], ["O", 0.1561, 0.658, 0.9201], ["O", 0.5527, 0.522, 0.8168], ["O", 0.1105, 0.3155, 0.8743], ["O", 0.1333, 0.3443, 0.7688], ["Sn", 0.813, 0.0154, 0.8248], ["O", 0.5136, 0.0255, 0.7075], ["O", 0.8269, 0.2485, 0.8323], ["O", 0.512, 0.19, 0.6678]]}, "structure_after_r2scan": {"lattice_angstrom": [[9.567, 5.524, 0.0], [-9.567, 5.524, 0.0], [0.0, 0.0, 48.413]], "sites_fractional": [["Ga", 0.0008, 0.5006, 0.5786], ["Ga", 0.166, 0.8324, 0.5806], ["Ga", 0.0019, 0.0009, 0.5792], ["Ga", 0.1676, 0.3333, 0.5785], ["Ga", 0.3352, 0.6688, 0.5793], ["Ga", 0.3353, 0.1675, 0.5784], ["Ga", 0.5011, 0.5016, 0.5793], ["Ga", 0.6665, 0.835, 0.5785], ["Ga", 0.5018, 0.9998, 0.5794], ["Ga", 0.6681, 0.335, 0.5787], ["Ga", 0.8346, 0.6683, 0.5793], ["Ga", 0.835, 0.1677, 0.5795], ["N", 0.1681, 0.6666, 0.5664], ["N", 0.3332, 0.9995, 0.5667], ["N", 0.1679, 0.1672, 0.5659], ["N", 0.3345, 0.5006, 0.5664], ["N", 0.5008, 0.8329, 0.5654], ["N", 0.5014, 0.3357, 0.566], ["N", 0.6668, 0.6678, 0.5663], ["N", 0.8344, 0.0006, 0.5663], ["N", 0.6695, 0.1692, 0.5664], ["N", 0.8348, 0.5021, 0.5659], ["N", 0.9999, 0.8344, 0.5663], ["N", 0.0016, 0.3337, 0.5659], ["Ga", 0.167, 0.6669, 0.5261], ["Ga", 0.333, 0.9994, 0.5263], ["Ga", 0.1667, 0.1666, 0.5257], ["Ga", 0.3336, 0.5004, 0.526], ["Ga", 0.5, 0.8332, 0.5256], ["Ga", 0.5003, 0.3339, 0.5258], ["Ga", 0.6668, 0.6669, 0.526], ["Ga", 0.8336, 0.0002, 0.526], ["Ga", 0.6672, 0.1669, 0.5261], ["Ga", 0.8336, 0.5005, 0.5258], ["Ga", 0.0001, 0.8334, 0.5261], ["Ga", 0.0001, 0.3333, 0.5258], ["N", 0.0, 0.5, 0.5127], ["N", 0.1667, 0.8333, 0.5127], ["N", 0.0, 0.0, 0.5127], ["N", 0.1667, 0.3333, 0.5127], ["N", 0.3333, 0.6667, 0.5127], ["N", 0.3333, 0.1667, 0.5127], ["N", 0.5, 0.5, 0.5127], ["N", 0.6667, 0.8333, 0.5127], ["N", 0.5, 0.0, 0.5127], ["N", 0.6667, 0.3333, 0.5127], ["N", 0.8333, 0.6667, 0.5127], ["N", 0.8333, 0.1667, 0.5127], ["Ga", 0.0, 0.5, 0.4723], ["Ga", 0.1667, 0.8333, 0.4723], ["Ga", 0.0, 0.0, 0.4723], ["Ga", 0.1667, 0.3333, 0.4723], ["Ga", 0.3333, 0.6667, 0.4723], ["Ga", 0.3333, 0.1667, 0.4723], ["Ga", 0.5, 0.5, 0.4723], ["Ga", 0.6667, 0.8333, 0.4723], ["Ga", 0.5, 0.0, 0.4723], ["Ga", 0.6667, 0.3333, 0.4723], ["Ga", 0.8333, 0.6667, 0.4723], ["Ga", 0.8333, 0.1667, 0.4723], ["N", 0.1667, 0.6667, 0.459], ["N", 0.3333, 1.0, 0.459], ["N", 0.1667, 0.1667, 0.459], ["N", 0.3333, 0.5, 0.459], ["N", 0.5, 0.8333, 0.459], ["N", 0.5, 0.3333, 0.459], ["N", 0.6667, 0.6667, 0.459], ["N", 0.8333, 1.0, 0.459], ["N", 0.6667, 0.1667, 0.459], ["N", 0.8333, 0.5, 0.459], ["N", 0.0, 0.8333, 0.459], ["N", 1.0, 0.3333, 0.459], ["Ga", 0.1667, 0.6667, 0.4186], ["Ga", 0.3333, 1.0, 0.4186], ["Ga", 0.1667, 0.1667, 0.4186], ["Ga", 0.3333, 0.5, 0.4186], ["Ga", 0.5, 0.8333, 0.4186], ["Ga", 0.5, 0.3333, 0.4186], ["Ga", 0.6667, 0.6667, 0.4186], ["Ga", 0.8333, 1.0, 0.4186], ["Ga", 0.6667, 0.1667, 0.4186], ["Ga", 0.8333, 0.5, 0.4186], ["Ga", 0.0, 0.8333, 0.4186], ["Ga", 1.0, 0.3333, 0.4186], ["N", 0.0, 0.5, 0.4054], ["N", 0.1667, 0.8333, 0.4054], ["N", 0.0, 0.0, 0.4054], ["N", 0.1667, 0.3333, 0.4054], ["N", 0.3333, 0.6667, 0.4054], ["N", 0.3333, 0.1667, 0.4054], ["N", 0.5, 0.5, 0.4054], ["N", 0.6667, 0.8333, 0.4054], ["N", 0.5, 0.0, 0.4054], ["N", 0.6667, 0.3333, 0.4054], ["N", 0.8333, 0.6667, 0.4054], ["N", 0.8333, 0.1667, 0.4054], ["Ga", 0.0, 0.5, 0.365], ["Ga", 0.1667, 0.8333, 0.365], ["Ga", 0.0, 0.0, 0.365], ["Ga", 0.1667, 0.3333, 0.365], ["Ga", 0.3333, 0.6667, 0.365], ["Ga", 0.3333, 0.1667, 0.365], ["Ga", 0.5, 0.5, 0.365], ["Ga", 0.6667, 0.8333, 0.365], ["Ga", 0.5, 0.0, 0.365], ["Ga", 0.6667, 0.3333, 0.365], ["Ga", 0.8333, 0.6667, 0.365], ["Ga", 0.8333, 0.1667, 0.365], ["N", 0.1667, 0.6667, 0.3517], ["N", 0.3333, 1.0, 0.3517], ["N", 0.1667, 0.1667, 0.3517], ["N", 0.3333, 0.5, 0.3517], ["N", 0.5, 0.8333, 0.3517], ["N", 0.5, 0.3333, 0.3517], ["N", 0.6667, 0.6667, 0.3517], ["N", 0.8333, 1.0, 0.3517], ["N", 0.6667, 0.1667, 0.3517], ["N", 0.8333, 0.5, 0.3517], ["N", 0.0, 0.8333, 0.3517], ["N", 1.0, 0.3333, 0.3517], ["H", 0.3333, 1.0, 0.3307], ["H", 0.1667, 0.1667, 0.3307], ["H", 0.3333, 0.5, 0.3307], ["H", 0.5, 0.8333, 0.3307], ["H", 0.6667, 0.6667, 0.3307], ["H", 0.6667, 0.1667, 0.3307], ["H", 0.8333, 0.5, 0.3307], ["H", 0.0, 0.8333, 0.3307], ["H", 1.0, 0.3333, 0.3307], ["Ga", 0.9986, 0.4996, 0.0017], ["Ga", 0.1657, 0.8331, 0.0018], ["Ga", 0.9969, 0.9997, 0.0015], ["Ga", 0.1641, 0.3318, 0.0002], ["Ga", 0.3329, 0.6659, 1.0], ["Ga", 0.3311, 0.1677, 0.0005], ["Ga", 0.4968, 0.4962, 0.9987], ["Ga", 0.6659, 0.8338, 0.9995], ["Ga", 0.4982, 0.9967, 0.9987], ["Ga", 0.6666, 0.3315, 0.9982], ["Ga", 0.8295, 0.664, 0.0015], ["Ga", 0.8303, 0.1652, 0.0017], ["N", 0.1674, 0.6678, 0.014], ["N", 0.3326, 0.0008, 0.0128], ["N", 0.1635, 0.1664, 0.0139], ["N", 0.3331, 0.4994, 0.0129], ["N", 0.4989, 0.8314, 0.0131], ["N", 0.5002, 0.3318, 0.0129], ["N", 0.6625, 0.6637, 0.0127], ["N", 0.8311, 0.9985, 0.0141], ["N", 0.6622, 0.1646, 0.0128], ["N", 0.8312, 0.4984, 0.0136], ["N", 0.9975, 0.8309, 0.0138], ["N", 0.0, 0.334, 0.0138], ["Ga", 0.1673, 0.6669, 0.0539], ["Ga", 0.3341, 0.0007, 0.0534], ["Ga", 0.1664, 0.167, 0.0539], ["Ga", 0.3338, 0.5002, 0.0532], ["Ga", 0.5, 0.8333, 0.0532], ["Ga", 0.5006, 0.3335, 0.0531], ["Ga", 0.6654, 0.6661, 0.0532], ["Ga", 0.8328, 0.9995, 0.0539], ["Ga", 0.6654, 0.1665, 0.0532], ["Ga", 0.8326, 0.4993, 0.0537], ["Ga", 0.9996, 0.8329, 0.054], ["Ga", 0.0005, 0.3334, 0.0539], ["N", 0.0, 0.5, 0.0669], ["N", 0.1667, 0.8333, 0.0669], ["N", 0.0, 0.0, 0.0669], ["N", 0.1667, 0.3333, 0.0669], ["N", 0.3333, 0.6667, 0.0669], ["N", 0.3333, 0.1667, 0.0669], ["N", 0.5, 0.5, 0.0669], ["N", 0.6667, 0.8333, 0.0669], ["N", 0.5, 0.0, 0.0669], ["N", 0.6667, 0.3333, 0.0669], ["N", 0.8333, 0.6667, 0.0669], ["N", 0.8333, 0.1667, 0.0669], ["Ga", 0.0, 0.5, 0.1073], ["Ga", 0.1667, 0.8333, 0.1073], ["Ga", 0.0, 0.0, 0.1073], ["Ga", 0.1667, 0.3333, 0.1073], ["Ga", 0.3333, 0.6667, 0.1073], ["Ga", 0.3333, 0.1667, 0.1073], ["Ga", 0.5, 0.5, 0.1073], ["Ga", 0.6667, 0.8333, 0.1073], ["Ga", 0.5, 0.0, 0.1073], ["Ga", 0.6667, 0.3333, 0.1073], ["Ga", 0.8333, 0.6667, 0.1073], ["Ga", 0.8333, 0.1667, 0.1073], ["N", 0.1667, 0.6667, 0.1205], ["N", 0.3333, 1.0, 0.1205], ["N", 0.1667, 0.1667, 0.1205], ["N", 0.3333, 0.5, 0.1205], ["N", 0.5, 0.8333, 0.1205], ["N", 0.5, 0.3333, 0.1205], ["N", 0.6667, 0.6667, 0.1205], ["N", 0.8333, 1.0, 0.1205], ["N", 0.6667, 0.1667, 0.1205], ["N", 0.8333, 0.5, 0.1205], ["N", 0.0, 0.8333, 0.1205], ["N", 1.0, 0.3333, 0.1205], ["Ga", 0.1667, 0.6667, 0.1609], ["Ga", 0.3333, 1.0, 0.1609], ["Ga", 0.1667, 0.1667, 0.1609], ["Ga", 0.3333, 0.5, 0.1609], ["Ga", 0.5, 0.8333, 0.1609], ["Ga", 0.5, 0.3333, 0.1609], ["Ga", 0.6667, 0.6667, 0.1609], ["Ga", 0.8333, 1.0, 0.1609], ["Ga", 0.6667, 0.1667, 0.1609], ["Ga", 0.8333, 0.5, 0.1609], ["Ga", 0.0, 0.8333, 0.1609], ["Ga", 1.0, 0.3333, 0.1609], ["N", 0.0, 0.5, 0.1742], ["N", 0.1667, 0.8333, 0.1742], ["N", 0.0, 0.0, 0.1742], ["N", 0.1667, 0.3333, 0.1742], ["N", 0.3333, 0.6667, 0.1742], ["N", 0.3333, 0.1667, 0.1742], ["N", 0.5, 0.5, 0.1742], ["N", 0.6667, 0.8333, 0.1742], ["N", 0.5, 0.0, 0.1742], ["N", 0.6667, 0.3333, 0.1742], ["N", 0.8333, 0.6667, 0.1742], ["N", 0.8333, 0.1667, 0.1742], ["Ga", 0.0, 0.5, 0.2146], ["Ga", 0.1667, 0.8333, 0.2146], ["Ga", 0.0, 0.0, 0.2146], ["Ga", 0.1667, 0.3333, 0.2146], ["Ga", 0.3333, 0.6667, 0.2146], ["Ga", 0.3333, 0.1667, 0.2146], ["Ga", 0.5, 0.5, 0.2146], ["Ga", 0.6667, 0.8333, 0.2146], ["Ga", 0.5, 0.0, 0.2146], ["Ga", 0.6667, 0.3333, 0.2146], ["Ga", 0.8333, 0.6667, 0.2146], ["Ga", 0.8333, 0.1667, 0.2146], ["N", 0.1667, 0.6667, 0.2278], ["N", 0.3333, 1.0, 0.2278], ["N", 0.1667, 0.1667, 0.2278], ["N", 0.3333, 0.5, 0.2278], ["N", 0.5, 0.8333, 0.2278], ["N", 0.5, 0.3333, 0.2278], ["N", 0.6667, 0.6667, 0.2278], ["N", 0.8333, 1.0, 0.2278], ["N", 0.6667, 0.1667, 0.2278], ["N", 0.8333, 0.5, 0.2278], ["N", 0.0, 0.8333, 0.2278], ["N", 1.0, 0.3333, 0.2278], ["H", 0.3333, 1.0, 0.2489], ["H", 0.1667, 0.1667, 0.2489], ["H", 0.3333, 0.5, 0.2489], ["H", 0.5, 0.8333, 0.2489], ["H", 0.6667, 0.6667, 0.2489], ["H", 0.6667, 0.1667, 0.2489], ["H", 0.8333, 0.5, 0.2489], ["H", 0.0, 0.8333, 0.2489], ["H", 1.0, 0.3333, 0.2489], ["O", 0.3556, 0.6723, 0.6174], ["O", 0.6239, 0.2896, 0.8319], ["O", 0.8482, 0.5377, 0.9153], ["O", 0.3217, 0.9943, 0.9203], ["O", 0.3394, 0.2314, 0.7673], ["O", 0.4445, 0.7851, 0.9063], ["Sn", 0.4872, 0.3416, 0.8466], ["Sn", 0.161, 0.0101, 0.9391], ["O", 0.3361, 0.3345, 0.6597], ["O", 0.8638, 0.1658, 0.6172], ["O", 0.3157, 0.467, 0.9193], ["O", 0.8586, 0.0309, 0.917], ["Sn", 0.3511, 0.8333, 0.9375], ["Sn", 0.0165, 0.1241, 0.8871], ["O", 0.0102, 0.1677, 0.661], ["O", 0.1841, 0.3491, 0.9619], ["O", 0.8224, 0.0588, 0.8643], ["Sn", 0.402, 0.8118, 0.866], ["O", 0.2613, 0.4223, 0.8243], ["O", 0.9702, 0.631, 0.6663], ["O", 0.3179, 0.1409, 0.7177], ["O", 0.6738, 0.8387, 0.6176], ["O", 0.2244, 0.8717, 0.7569], ["O", 0.4934, 0.9804, 0.9612], ["O", 0.3435, 0.8632, 0.6621], ["O", 0.3004, 0.7059, 0.8306], ["O", 0.3384, 0.1905, 0.6165], ["O", 0.4875, 0.4637, 0.9607], ["O", 0.0157, 0.5214, 0.9638], ["O", 0.8248, 0.6597, 0.962], ["Sn", 0.3577, 0.026, 0.6903], ["Sn", 0.814, 0.4051, 0.8117], ["Sn", 0.1014, 0.6803, 0.8356], ["Sn", 0.7756, 0.4039, 0.7371], ["O", 0.6273, 0.7792, 0.8218], ["Sn", 0.9994, 0.3347, 0.6422], ["O", 0.8082, 0.2755, 0.7149], ["O", 0.6608, 0.3496, 0.6168], ["Al", 0.3226, 0.3233, 0.9408], ["O", 0.3775, 0.4366, 0.726], ["O", 0.5941, 0.3665, 0.7258], ["Sn", 0.8403, 0.0018, 0.6421], ["O", 0.4784, 0.3049, 0.9219], ["Sn", 0.9981, 0.6709, 0.9408], ["O", 0.1751, 0.1745, 0.918], ["O", 0.5293, 0.4654, 0.878], ["Sn", 0.1723, 0.1562, 0.642], ["O", 0.8558, 0.1799, 0.9651], ["Sn", 0.4942, 0.8517, 0.6416], ["O", 0.4455, 0.6549, 0.8626], ["O", 0.0783, 0.0015, 0.8717], ["Sn", 0.6714, 0.1676, 0.8592], ["Sn", 0.1984, 0.0336, 0.751], ["O", 0.9294, 0.5957, 0.7371], ["Sn", 0.679, 0.168, 0.685], ["O", 0.1278, 0.7969, 0.6164], ["Sn", 0.2015, 0.2404, 0.7979], ["O", 0.9566, 0.3523, 0.9171], ["O", 0.9931, 0.9781, 0.9637], ["Sn", 0.3312, 0.5091, 0.643], ["O", 0.9704, 0.4687, 0.6162], ["O", 0.0987, 0.0369, 0.7861], ["O", 0.6886, 0.3447, 0.9605], ["O", 0.8958, 0.8708, 0.823], ["Al", 0.9124, 0.4515, 0.8929], ["O", 0.5474, 0.9791, 0.8472], ["O", 0.0103, 0.0167, 0.6176], ["Sn", 0.1281, 0.7134, 0.7317], ["Sn", 0.2839, 0.4993, 0.7507], ["O", 0.5184, 0.9968, 0.6158], ["Sn", 0.7813, 0.1642, 0.9296], ["O", 0.2351, 0.8369, 0.8698], ["O", 0.3157, 0.6624, 0.9614], ["O", 0.1479, 0.8642, 0.8212], ["O", 0.3066, 0.1928, 0.8292], ["O", 0.8258, 0.3243, 0.6595], ["Sn", 0.2318, 0.0059, 0.8514], ["O", 0.174, 0.8399, 0.6994], ["O", 0.0294, 0.1815, 0.8228], ["Sn", 0.7401, 0.6791, 0.815], ["O", 0.8588, 0.5916, 0.8274], ["Sn", 0.4255, 0.6198, 0.8182], ["O", 0.2984, 0.1715, 0.9631], ["O", 0.8059, 0.011, 0.7847], ["O", 0.4994, 0.5066, 0.6188], ["O", 0.2025, 0.0146, 0.6623], ["O", 0.1729, 0.3378, 0.6175], ["Sn", 0.8989, 0.9096, 0.7711], ["Al", 0.4695, 0.1528, 0.9079], ["Sn", 0.1372, 0.8031, 0.6562], ["O", 0.6645, 0.6582, 0.9188], ["O", 0.163, 0.4842, 0.6616], ["O", 0.6774, 0.006, 0.6625], ["O", 0.1642, 0.8373, 0.9621], ["Sn", 0.5017, 0.3259, 0.6417], ["O", 0.5029, 0.6798, 0.66], ["Sn", 0.0617, 0.366, 0.8385], ["O", 0.4131, 0.6293, 0.7782], ["Sn", 0.6543, 0.4744, 0.9377], ["O", 0.034, 0.5004, 0.8117], ["O", 0.6074, 0.1058, 0.9079], ["Sn", 0.4842, 0.5964, 0.8978], ["Sn", 0.6757, 0.675, 0.6436], ["O", 0.4307, 0.1506, 0.8713], ["O", 0.8091, 0.647, 0.6172], ["O", 0.9896, 0.837, 0.9214], ["Sn", 0.8212, 0.8468, 0.9391], ["O", 0.8249, 0.8393, 0.6621], ["O", 0.7456, 0.3438, 0.7754], ["Sn", 0.1547, 0.4869, 0.9395], ["O", 0.2091, 0.5949, 0.729], ["O", 0.034, 0.5271, 0.8654], ["Al", 0.4241, 0.3138, 0.7343], ["O", 0.6621, 0.4986, 0.6607], ["O", 0.7819, 0.7056, 0.7751], ["Sn", 0.8321, 0.4979, 0.6404], ["O", 0.7481, 0.3318, 0.8819], ["O", 0.003, 0.9443, 0.7362], ["O", 0.6747, 0.8398, 0.962], ["O", 0.1583, 0.6607, 0.9203], ["O", 0.5447, 0.5049, 0.8195], ["O", 0.0997, 0.3183, 0.8755], ["O", 0.1424, 0.3337, 0.7706], ["Sn", 0.8248, 0.0035, 0.8252], ["O", 0.5202, 0.031, 0.7076], ["O", 0.8381, 0.2567, 0.8317], ["O", 0.5154, 0.1905, 0.6673]]}, "definitions": "The barrier for holes is the channel's valence edge less the insulator's, and that for electrons is the insulator's conduction edge less the channel's. By our own rule, the glass's valence edge passes over one filled level for every 20 anions, which in oxides usually puts it 0.2 to 0.7 eV under the highest, and with nitrogen can put it further. Its conduction edge passes over up to as many empty levels that are spread over fewer than ten atoms.", "run_times": ["r²SCAN and HSE06 on the channel's crystal (4 atoms): 11 s on 16 vCPUs (Intel Xeon).", "melt, quench and vibrations of the glass with PET-MAD, 6 runs (112 atoms): 1,582 to 2,910 s each on 4 vCPUs (AMD EPYC, Intel Xeon).", "r²SCAN relaxation of the glass in the DFT code, 6 runs (112 atoms): 161 to 542 s each on 16 vCPUs (AMD EPYC).", "levels of the glass in the DFT code, once with HSE06 and twice with dielectric-dependent PBE0, 6 runs (112 atoms): 300 to 754 s each on 16 vCPUs (AMD EPYC, Intel Xeon).", "melt and quench of the insulator on the channel with PET-MAD, 10 runs (295 atoms): 721 to 1,666 s each on 16 vCPUs (AMD EPYC, Intel Xeon).", "r²SCAN relaxation of the stack in the DFT code, 10 runs (385 atoms): 382 to 827 s each on 16 vCPUs (AMD EPYC, Intel Xeon)."]}